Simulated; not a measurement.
{"formula": "Zr3Au2Zn", "space_group": "P4/mmm", "property": "Bader charges", "method": {"name": "r²SCAN, with Bader's analysis of the density", "program": "our DFT code", "known_error": "In our tests on over 100 crystals, our DFT code's and VASP's mean charges of an element differed by 0.01 e in the median, and by about 0.3 e at most, in perchlorates, where our DFT code's match a calculation with all the electrons."}, "notes": ["Sites are numbered by element in the order of the structure's list, and are given only where an element's atoms differ by 0.05 e or more.", "A Bader charge is not an oxidation state: in a salt it's usually smaller, and in an alloy it also counts how the atoms share the space.", "Our own script averages the atoms' charges, and gives any maximum of the density on a bond between two like atoms of a non-metal or metalloid to those atoms.", "Electrons between the atoms, as in an electride, count as an atom's unless the density has a maximum there.", "The values leave out spin–orbit coupling.", "The remaining notes are on the crystal's structure and ground state.", "r²SCAN can give a metal moments that are too large, or that the real one lacks, and can choose the wrong order."], "caution": "The crystal's structure or ground state is in some doubt; see the notes after the results.", "values": {"mean_charges_e": {"Zr": 1.42, "Au": -1.62, "Zn": -1.02}, "charges_of_unlike_sites_e": {"Zr1": 1.48, "Zr2": 1.39}, "mean_basin_volumes_Å3": {"Zr": 15.6, "Au": 25.4, "Zn": 19.5}}, "structure": {"cell": {"a": 3.387, "c": 10.209}, "sites": [["Zr", "1a", 0, 0, 0], ["Zr", "2g", 0, 0, 0.3407], ["Au", "2h", 0.5, 0.5, 0.183], ["Zn", "1d", 0.5, 0.5, 0.5]], "relaxed_in": "r²SCAN", "starting_structure": "a calculated one from the Alexandria database"}, "ground_state": {"method": "r²SCAN", "program": "our DFT code", "energy_above_hull_meV_per_atom": 65, "magnetic_order": "antiferromagnetic", "kind_of_order_is_decided_in_this_method": false}, "notes_on_the_results": {"notes": ["The remaining notes are on the crystal's structure and ground state.", "The magnetic order is undecided, since the lowest states are too close to rank with confidence."]}, "run_times": {"this_property": ["Our DFT code, r²SCAN single point with Bader charges (12 atoms, 484 k-points, spin-polarised): 30 s on 16 vCPUs (AMD EPYC)."]}}